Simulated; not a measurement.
{"formula": "Sr3Mg2Sn4", "space_group": "C2/m", "property": "plasma frequency and Fermi velocity", "method": {"name": "r²SCAN", "program": "The DFT code and BoltzTraP2 26.3.1", "known_error": "In our tests on 28 metals, its plasma frequencies missed the measured ones by 13% in the median and were mostly too high, most of all in the magnets Fe and FeSn, at 1.7 and 2.6 times the measured."}, "notes": ["BoltzTraP2 interpolated the bands from 218 irreducible k-points. The sums over the Fermi surface are at 300 K, without spin–orbit coupling. The plasma frequency is Drude's, unscreened. All electrons are taken to have one mean free path λ, which isn't calculated. Correlations that make electrons heavier are left out."], "values": {"plasma_frequency_eV": 2.21, "rms_fermi_velocity_1e5_m_per_s": 5.18, "resistivity_times_mean_free_path_1e-16_ohm_m2": 54.3, "lowest_plasma_frequency_eV": 1.54, "highest_plasma_frequency_eV": 2.64, "resistivity_times_mean_free_path_along_best_axis_1e-16_ohm_m2": 40.9, "resistivity_times_mean_free_path_along_worst_axis_1e-16_ohm_m2": 105}, "structure": {"cell": {"a": 12.773, "b": 4.773, "c": 9.424, "beta": 105.46}, "sites": [["Sr", "2a", 0, 0, 0], ["Sr", "4i", 0.3881, 0, 0.299], ["Mg", "4i", 0.3021, 0, 0.6274], ["Sn", "4i", 0.0799, 0, 0.404], ["Sn", "4i", 0.2915, 0, 0.9335]], "relaxed_in": "r²SCAN", "starting_structure": "a calculated one from the Alexandria database"}, "ground_state": {"method": "r²SCAN", "program": "dft", "energy_above_hull_meV_per_atom": 18, "magnetic_order": "none"}, "notes_on_the_results": {"notes": ["The plasma frequency is 2.64 eV at 2° from [10−1], 2.32 along b and 1.54 at 16° from [101], with a root mean square of 2.21. On their own k-mesh, these sums have 0.21 states per eV and atom at the Fermi level.", "The resistivity times λ is 40.9 × 10⁻¹⁶ Ω m² at 3° from [10−1], 47.0 along b and 105 at 14° from [101], with a harmonic mean of 54.3."]}, "run_times": {"this_property": ["r²SCAN single point with band energies, 3 runs (9 atoms, 192 k-points): from 6 s (bands at 82 k-points) to 23 s (bands at 320 k-points) on 16 vCPUs (AMD EPYC), summing to 41 s.", "BoltzTraP2, band interpolation and Boltzmann transport, 2 runs (9 atoms, 4 bands): 3 s (82 irreducible k-points) and 3 s (218 irreducible k-points) on 4 vCPUs (AMD EPYC).", "Together these used 11 vCPU-minutes."]}}